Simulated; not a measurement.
{"formula": "Rb4TlBr6", "space_group": "P4/mnc", "property": "electric field gradients and quadrupole couplings", "method": {"name": "r²SCAN+rVV10", "program": "dft", "known_error": "In our tests on 74 crystals, 83 quadrupole couplings of various elements lay typically 10% from the measured ones, and within 25% four times in five, though small ones can be far off."}, "notes": ["The gradients are for atoms at rest. Vzz is the tensor's principal value of largest size. A coupling is the size of eQVzz/h, for the isotope's tabulated quadrupole moment Q (Stone, IAEA, INDC(NDS)-0833, 2021). A site's number counts its element's sites in the structure's order.", "Spin–orbit coupling is left out, which can move the gradients at and beside Tl. In our tests it moved some heavy elements' by next to nothing, and Bi's in Bi₂Se₃ by over half.", "We haven't compared a gradient at Tl with measurement, so the known error doesn't cover it."], "caution": "Some of these results are doubtful; see the notes after them.", "structure": {"cell": {"a": 9.187, "c": 8.971}, "sites": [["Rb", "8g", 0.1546, 0.6546, 0.25], ["Tl", "2a", 0, 0, 0], ["Br", "4e", 0, 0, 0.318], ["Br", "8h", 0.122, 0.3219, 0]], "relaxed_in": "r²SCAN+rVV10", "starting_structure": "a calculated one from the Alexandria database"}, "values": {"sites": {"Rb": {"Vzz_1e21_V_per_m2": -1.82, "asymmetry": 0.27, "isotope": "87Rb", "quadrupole_coupling_size_MHz": 5.87, "highest_NQR_line_MHz": 2.97}, "Tl": {"Vzz_1e21_V_per_m2": -21.8, "asymmetry": 0.0}, "Br1": {"Vzz_1e21_V_per_m2": 34.5, "asymmetry": 0.0, "Vzz_axis": "along c (towards a neighbouring Tl)", "isotope": "79Br", "quadrupole_coupling_size_MHz": 257, "highest_NQR_line_MHz": 129}, "Br2": {"Vzz_1e21_V_per_m2": 9.23, "asymmetry": 0.16, "Vzz_axis": "at right angles to c (towards a neighbouring Tl)", "isotope": "79Br", "quadrupole_coupling_size_MHz": 68.9, "highest_NQR_line_MHz": 34.6}}}, "ground_state": {"method": "r²SCAN+rVV10", "program": "dft", "energy_above_hull_meV_per_atom": 29, "magnetic_order": "none"}, "notes_on_the_results": {"notes": ["By Löwdin's projections, Br1's p orbital along the axis of Vzz holds 1.58 electrons, and the two across it 1.93 each on average; Br2's p orbital along the axis of Vzz holds 1.81 electrons, and the two across it 1.93 each on average. These counts move charge from anions to cations, so they compare only between sites with like neighbours, and to about 0.03 electron. In our tests such counts followed large changes of a gradient, but not always those of about 10%.", "At Rb and Tl, a coarser mesh of k-points may change the gradient by up to a quarter, or by 0.04 × 10²¹ V/m² where it is small.", "The remaining notes are on the crystal's structure and ground state.", "The ground state's Fermi level lies about 0.7 eV above a gap of about 0.8 eV, with 2 electrons between them for every 22 atoms, and about 0.5 eV below a gap of about 3.5 eV, with 2 holes between them for every 22 atoms."]}, "run_times": {"this_property": ["r²SCAN+rVV10 single point with electric field gradients, 2 runs (22 atoms): 11 s (250 k-points) and 15 s (128 k-points) on 16 vCPUs (AMD EPYC).", "r²SCAN+rVV10 single point (22 atoms, 128 k-points): 35 s on 16 vCPUs (Intel Xeon).", "Together these used 16 vCPU-minutes."]}}